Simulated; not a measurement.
{"formula": "MgBeSi2P4", "space_group": "I-4", "property": "orbital make-up of the electronic states", "method": {"name": "r²SCAN, with Löwdin's projections of the states", "program": "our DFT code", "known_error": "In our tests on 61 crystals, our DFT code and VASP agreed within 0.05 eV on a centre and 1 point on a share nine times in ten, but another choice of orbitals often changes a share by 10 to 60% of itself, and typically moves a centre by 0.1 eV, or by 0.3 for an early metal's d and 0.7 for a metal's p."}, "notes": ["Our DFT code projects the states on free atoms' orbitals, made orthogonal by Löwdin's method, and our own script averages over energy, so counts and shares are approximate.", "A shell's centre is the mean energy of the middle 80% of its filled states, over all its element's atoms, and its marks are the means around their 10% and 90% points. Its count includes its share of the bonds, so a formally empty shell has one too.", "Energies are from the valence-band top, and states are counted down to −17 eV. A shell may have gaps between its marks, so its centre is a mean and needn't be a level. Weight in a distant band can pull a mark far out, and the centre too.", "The shares of the highest filled and the lowest empty state are means over any states that are degenerate with them. Those within 0.3 eV can differ, since a flatter band nearby can outweigh that state.", "The remaining notes are on the crystal's structure and ground state.", "The gap in r²SCAN is typically 20 to 30% too narrow, by our tests."], "caution": "Some of these results are doubtful; see the notes after them.", "values": {"filled_shells": {"Si 3p": {"electrons_per_atom": 2.4, "centre_eV": null, "lower_mark_eV": null, "upper_mark_eV": -1.8}, "P 3p": {"electrons_per_atom": 3.9, "centre_eV": -2.65, "lower_mark_eV": -6.0, "upper_mark_eV": -0.5}}, "shares_within_0.3_eV_of_the_valence_band_top_percent": {"P 3p": 89, "Si 3p": 3, "the rest": 8}, "shares_within_0.3_eV_of_the_conduction_band_bottom_percent": {"Si 3p": 33, "P 3p": 10, "the rest": 57}, "shares_of_the_highest_filled_state_percent": {"P 3p": 90, "Si 3p": 2, "the rest": 8}, "shares_of_the_lowest_empty_state_percent": {"Si 3p": 36, "P 3p": 3, "the rest": 61}}, "structure": {"cell": {"a": 5.368, "c": 10.417}, "sites": [["Mg", "2a", 0, 0, 0], ["Be", "2c", 0, 0.5, 0.25], ["Si", "2b", 0, 0, 0.5], ["Si", "2d", 0, 0.5, 0.75], ["P", "8g", 0.2288, 0.2354, 0.3657]], "relaxed_in": "r²SCAN", "starting_structure": "a calculated one from the Open Quantum Materials Database"}, "ground_state": {"method": "r²SCAN", "program": "our DFT code", "energy_above_hull_meV_per_atom": 54, "magnetic_order": "none"}, "notes_on_the_results": {"notes": ["Part of Si 3p lies far down, among the s bands, which pull its lower mark down to −10.6 eV, and can pull its centre too, which comes out at −5.03 eV, so neither is given as a value.", "The rest of the states lies in shells that aren't named, such as most elements' outer s, or in no orbital, as between the atoms. At the conduction-band bottom it is so large that the named shells are a poor description. Most metals' empty p shells aren't projected on, so their neighbours' counts and shares take in part of that weight."]}, "run_times": {"this_property": ["Our DFT code, r²SCAN single point with density of states (8 atoms, 6×6×6 k-mesh, 12×12×12 k-mesh for the density of states): 12 s on 16 vCPUs (AMD EPYC)."]}}